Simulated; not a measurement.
{"formula": "TiTa4S8", "space_group": "P6_3/mmc", "property": "band gap", "method": {"name": "HSE06, without phonons or spin–orbit coupling", "program": "dft", "known_error": "In our tests HSE06 left no gap in two magnets that are measured to have one of about 1 eV or more."}, "notes": ["The calculation keeps the crystal's symmetry, so it could miss a gap that needs orbitals or charges to order, or atoms to pair.", "The remaining notes are on the crystal's structure and ground state.", "Without a U, r²SCAN can turn an insulating sulfide or selenide with moments into a metal, as r²SCAN did GaV₄S₈ in our tests, though most such metals had no gap in HSE06 either.", "r²SCAN can give a metal moments that are too large, or that the real one lacks, and can choose the wrong order."], "caution": "The crystal's structure or ground state is in some doubt; see the notes after the results.", "values": {"band_gap_eV": 0.0, "sizes_of_the_largest_moments_within_atomic_spheres_μB": {"Ti": 0.81}}, "structure": {"cell": {"a": 6.641, "c": 12.47}, "sites": [["Ti", "2a", 0, 0, 0], ["Ta", "2b", 0, 0, 0.25], ["Ta", "6h", 0.4949, 0.9898, 0.25], ["S", "4f", "1/3", "2/3", 0.1227], ["S", "12k", 0.167, 0.334, 0.6243]], "relaxed_in": "r²SCAN", "starting_structure": "a guess, made by putting other elements into another crystal's structure, and relaxing or resizing it with learned potentials"}, "ground_state": {"method": "r²SCAN", "program": "dft", "energy_above_hull_meV_per_atom": 0, "band_gap_eV": 0.0, "band_gap_with_spin_orbit_eV": 0.0, "magnetic_order": "antiferromagnetic"}, "notes_on_the_results": {"notes": ["The remaining notes are on the crystal's structure and ground state.", "A distortion to a lower symmetry shifts atoms by up to 0.01 Å, which is averaged out in the structure that is given."]}, "run_times": {"this_property": ["HSE06 single point with band energies, 2 runs (26 atoms, 32 k-points, bands at 5 k-points, spin-polarised): 2.2 to 4.9 min each on 32 vCPUs (Intel Xeon).", "PBEsol+U single point, 2 runs (26 atoms, 12 k-points, spin-polarised): 18 to 37 s each on 4 vCPUs (AMD EPYC).", "PBEsol+U search for the lowest filling of the orbitals (26 atoms, 12 k-points, spin-polarised, light settings): 11 min on 4 vCPUs (AMD EPYC).", "Together these used 4.5 vCPU-hours."]}}